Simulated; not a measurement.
{"formula": "Ag2Sn3Br8", "space_group": "C2/m", "property": "relaxed structure and formation energy", "method": {"name": "r²SCAN+rVV10", "program": "dft"}, "notes": ["The values with spin–orbit coupling rest on a further run, with no atom moved. All the others leave it out.", "The hull is built from a list of measured and predicted phases of these elements, in the same method. Most of those were relaxed by a learned potential and then loosely by DFT, which in a few left the potential's cell as it was.", "In our tests the cohesive energies of 22 transition metals missed by 0.4 eV per atom on average, and a compound carries its elements' errors in proportion.", "A label such as Sn1 counts that element's sites, in the structure's order.", "The formation energy is relative to fcc Ag, grey Sn and solid Br₂.", "Our list of phases has no other structure of this formula, so none was compared.", "r²SCAN+rVV10 puts Cu's and Ag's filled d levels too high, so such a compound's gap is typically 1 to 2 eV too narrow, and can close."], "values": {"formation_energy_eV_per_atom": -0.659, "energy_above_hull_meV_per_atom": 51, "cohesive_energy_eV_per_atom": 2.86, "band_gap_eV": 2.23, "gap_is_direct": false, "least_direct_gap_eV": 2.29, "density_g_per_cm3": 4.86, "volume_Å3_per_atom": 31.82, "magnetic_order": "none", "formation_energy_with_spin_orbit_eV_per_atom": -0.649, "band_gap_with_spin_orbit_eV": 2.18, "least_direct_gap_with_spin_orbit_eV": 2.23, "dimensions_of_bonding": 3, "is_polar": false, "nearest_neighbours_Å": {"Ag–Br": 2.64, "Sn–Br": 2.92}, "neighbours": {"Ag": "4 Br (3 at 2.64 and 1 at 3.03 Å) and 1 Ag at 2.97 Å [AgBr₄, all to one side, with angles of 86, 87, 114 and 122°]", "Sn1": "6 Br (4 at 2.97 and 2 at 3.01 Å) [SnBr₆ octahedron, angles 87 to 93°]", "Sn2": "6 Br (2 at 2.92, 2 at 2.96 and 2 at 3.10 Å) [SnBr₆ octahedron, angles 84 to 93°]", "Br1": "3 Sn (1 at 3.01 and 2 at 3.10 Å) and 1 Ag at 3.03 Å", "Br2": "1 Ag at 2.64 Å and 2 Sn at 2.92 Å", "Br3": "1 Ag at 2.64 Å and 2 Sn at 2.96 and 2.97 Å"}, "lowest_mixture_of_other_formulas": [{"formula": "SnBr2", "space_group": "Pnma", "share_of_atoms": 0.692, "formation_energy_eV_per_atom": -0.832, "structure_is_from": "the Materials Project"}, {"formula": "AgBr", "space_group": "Fm-3m", "share_of_atoms": 0.308, "formation_energy_eV_per_atom": -0.436, "structure_is_from": "the Materials Project"}], "energy_above_that_mixture_meV_per_atom": 51}, "structure": {"cell": {"a": 13.514, "b": 8.687, "c": 7.624, "beta": 112.44}, "sites": [["Ag", "4i", 0.3815, 0, 0.9337], ["Sn", "2a", 0, 0, 0], ["Sn", "4h", 0, 0.2507, 0.5], ["Br", "4i", 0.1389, 0, 0.7713], ["Br", "4i", 0.3685, 0, 0.2711], ["Br", "8j", 0.1283, 0.2449, 0.26]], "relaxed_in": "r²SCAN+rVV10", "before_relaxation": {"source": "a calculated one from the Alexandria database", "space_group": "C2/m", "cell": {"a": 14.313, "b": 8.862, "c": 7.616, "beta": 111.14}, "sites": [["Ag", "4i", 0.3536, 0, 0.9031], ["Sn", "2a", 0, 0, 0], ["Sn", "4h", 0, 0.2557, 0.5], ["Br", "4i", 0.1301, 0, 0.761], ["Br", "4i", 0.374, 0, 0.2696], ["Br", "8j", 0.1246, 0.2407, 0.256]]}}, "notes_on_the_results": {"notes": ["DFT reaches this structure both by itself and after a learned potential has taken the relaxation's first steps. No distortion of lower symmetry was looked for, except any that an order of spins or orbitals brings, so the crystal may be unstable against one.", "Through its 4 Br, Ag shares corners with 9 Sn. Through its 6 Br, each Sn shares edges with 4 Sn, and corners with 6 Ag.", "No moments survive from a start with parallel spins.", "The band gap is indirect, from a point near k = (1, 0.23, 0) to the zone-boundary point k = (1, 0, 0). At their nearest, the two edges' k-points lie 0.16 Å⁻¹ apart. The least direct gap lies at the zone-boundary point k = (1, 0, 0). Here k is in the reciprocal axes of the conventional cell."], "on_the_method": {"known_error": "On compounds with a large volume per atom in our tests, it missed measured formation enthalpies by 0.06 eV per atom and volumes by 1.7% on average. Its competing phases and elements may have used any of our builds. Put on one zero, their energies agreed within 0.13 meV per atom in nine of ten, but about one magnetic run in fifty ended in another state."}}, "run_times": {"relaxation_and_ground_state": ["The learned potential PET-MAD, first guess at the structure, which DFT may not use (13 atoms): 15 s on 4 vCPUs (AMD EPYC).", "r²SCAN+rVV10 single point, 3 runs (13 atoms): from 13 s (18 k-points) to 22 s (24 k-points, spin-polarised) on 4 vCPUs (Intel Xeon), summing to 56 s.", "r²SCAN+rVV10 single point (13 atoms, 105 k-points): 9 s on 16 vCPUs (Intel Xeon).", "r²SCAN+rVV10 relaxation, 3 runs (13 atoms): from 9 s (18 k-points, 7 steps) to 16 s (18 k-points, 2 steps) on 16 vCPUs (Intel Xeon), summing to 38 s.", "r²SCAN+rVV10 single point with band energies, 2 runs (13 atoms, 24 k-points): 10 s (bands at 67 k-points) and 11 s (bands at 50 k-points) on 16 vCPUs.", "r²SCAN+rVV10+SOC single point with band energies (13 atoms, 18 k-points, bands at 10 k-points): 19 s on 16 vCPUs (Intel Xeon).", "Together these used 28 vCPU-minutes."]}}